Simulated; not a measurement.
{"series": "Loss of L from Ru(C6H6)L as a neutral molecule, in the gas", "what_changes": "the ligand L", "about": "These values are gathered from the members' own records, and the series may have further members that aren't given here. A pair of members is compared in the methods that have both. The methods disagree on it if two put it in opposite orders, each by more than any stated margin, and it's otherwise too close to tell if one is within that margin. Signs are counted likewise. A percentage is null where the mean size is within the margin. Agreement between methods doesn't show that they're right.", "quantities": [{"quantity": "the reaction's enthalpy at 298 K, in kJ/mol", "methods_and_checks": ["Single points, in Gaussian bases, on PBE0-D3(BJ) structures, with shared vibrational and spin–orbit terms. CCSD(T) is in a triple-zeta basis, with MP2's correction to quadruple zeta. A member may never have been made. The check that follows covers only the members that are marked as within it. On 25 measured binding enthalpies of neutral ligands (mostly CO on transition metals, and amines and ethers on group 13), ωB97M-V is off by a mean of 13 kJ/mol (12%), and misses the marks that were set beforehand."], "members": [{"member": "Ru(C6H6)(cod) (L = cod, 1,5-cyclooctadiene)", "note": "ωB97M-V's reaction energy is 46 kJ/mol below CCSD(T)'s 392 (both electronic), so the main value is unsure. ", "ωB97M-V": 341.1, "PBE0-D3(BJ)": 353.0, "r²SCAN-D4": 373.6, "ωB97M(2)": 407.2, "CCSD(T)": 386.8}, {"member": "Ru(C6H6)(chd) (L = chd, 1,3-cyclohexadiene)", "note": "ωB97M-V's reaction energy is 44 kJ/mol below CCSD(T)'s 381 (both electronic), so the main value is unsure. Its own record has more doubts. ", "ωB97M-V": 329.9, "PBE0-D3(BJ)": 341.3, "r²SCAN-D4": 357.1, "ωB97M(2)": 397.0, "CCSD(T)": 373.7}, {"member": "Ru(C6H6)(C4H6) (L = C4H6, butadiene)", "note": "ωB97M-V's reaction energy is 37 kJ/mol below CCSD(T)'s 377 (both electronic), so the main value is unsure. Its own record has more doubts. ", "ωB97M-V": 332.0, "PBE0-D3(BJ)": 342.5, "r²SCAN-D4": 356.9, "ωB97M(2)": 393.7, "CCSD(T)": 369.5}, {"member": "Ru(C6H6)(dmbd) (L = dmbd, 2,3-dimethylbutadiene)", "note": "ωB97M-V's reaction energy is 40 kJ/mol below CCSD(T)'s 383 (both electronic), so the main value is unsure. Its own record has more doubts. ", "ωB97M-V": 336.4, "PBE0-D3(BJ)": 347.3, "r²SCAN-D4": 361.5, "ωB97M(2)": 400.7, "CCSD(T)": 376.8}], "agreement": {"margin": 4.0, "all methods": {"on_each_member's_sign": {"agree": 4, "disagree": 0}, "on_each_pair's_order": {"agree": 4, "disagree": 0, "too_close_to_tell": 2}}, "PBE0-D3(BJ) against ωB97M-V": {"on_each_member's_sign": {"agree": 4, "disagree": 0}, "on_each_pair's_order": {"agree": 5, "disagree": 0, "too_close_to_tell": 1}, "mean_difference": 11.2, "mean_absolute_difference_as_percent_of_the_mean_size": 3.3, "mean_absolute_difference_in_changes_between_members_as_percent_of_their_mean_size": 12.4}, "r²SCAN-D4 against ωB97M-V": {"on_each_member's_sign": {"agree": 4, "disagree": 0}, "on_each_pair's_order": {"agree": 5, "disagree": 0, "too_close_to_tell": 1}, "mean_difference": 27.4, "mean_absolute_difference_as_percent_of_the_mean_size": 8.2, "mean_absolute_difference_in_changes_between_members_as_percent_of_their_mean_size": 65.5}, "ωB97M(2) against ωB97M-V": {"on_each_member's_sign": {"agree": 4, "disagree": 0}, "on_each_pair's_order": {"agree": 4, "disagree": 0, "too_close_to_tell": 2}, "mean_difference": 64.8, "mean_absolute_difference_as_percent_of_the_mean_size": 19.4, "mean_absolute_difference_in_changes_between_members_as_percent_of_their_mean_size": 47.4}, "CCSD(T) against ωB97M-V": {"on_each_member's_sign": {"agree": 4, "disagree": 0}, "on_each_pair's_order": {"agree": 4, "disagree": 0, "too_close_to_tell": 2}, "mean_difference": 41.9, "mean_absolute_difference_as_percent_of_the_mean_size": 12.5, "mean_absolute_difference_in_changes_between_members_as_percent_of_their_mean_size": 73.7}}}]}